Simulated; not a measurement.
{"formula": "Ru2ZrAl", "space_group": "Fm-3m", "property": "Mössbauer parameters", "of": {"nucleus": "99Ru"}, "method": {"name": "r²SCAN", "program": "dft", "known_error": "In our tests its isomer shifts missed 11 measured ones by 0.06 mm/s on average, of a range of 1.9."}, "notes": ["The parameters are for atoms at rest. Velocities are for the γ ray of 89.4 keV.", "The isomer shift is against Ru metal, from the density at the nucleus by a straight line that is fitted to the measured shifts of 11 sites. Four of those are complex ions, which we calculated in salts of our own choice."], "values": {"sites": {"Ru": {"isomer_shift_mm_per_s": -0.32, "quadrupole_coupling_mm_per_s": 0}}}, "structure": {"cell": {"a": 6.256}, "sites": [["Ru", "8c", 0.25, 0.25, 0.25], ["Zr", "4a", 0, 0, 0], ["Al", "4b", 0.5, 0.5, 0.5]], "relaxed_in": "r²SCAN", "starting_structure": "a calculated one from the Materials Project"}, "ground_state": {"method": "r²SCAN", "program": "dft", "energy_above_hull_meV_per_atom": 3, "magnetic_order": "none"}, "notes_on_the_results": {"notes": ["By Löwdin's projections, Ru's d orbitals hold 7.51 electrons. These counts move charge from anions to cations, so they compare only between sites with like neighbours, and to about 0.03 electron."]}, "run_times": {"this_property": ["r²SCAN single point with electric field gradients, 2 runs (4 atoms): 10 s (19×19×19 k-mesh) and 18 s (25×25×25 k-mesh) on 4 vCPUs (AMD EPYC).", "r²SCAN single point (4 atoms, 15×15×15 k-mesh): 8 s on 4 vCPUs (AMD EPYC).", "Together these used 2.4 vCPU-minutes."]}}